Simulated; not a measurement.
{"formula": "KBiP2Se6", "space_group": "P2_1", "property": "electric field gradients and quadrupole couplings", "method": {"name": "r²SCAN+rVV10", "program": "dft", "known_error": "In our tests on 74 crystals, 83 quadrupole couplings of various elements lay typically 10% from the measured ones, and within 25% four times in five, though small ones can be far off."}, "notes": ["The gradients are for atoms at rest. Vzz is the tensor's principal value of largest size. A coupling is the size of eQVzz/h, for the isotope's tabulated quadrupole moment Q (Stone, IAEA, INDC(NDS)-0833, 2021, and for Bi arXiv:2503.19488). A site's number counts its element's sites in the structure's order. The gradients are calculated with harder PAW data than usual, which can change the gradients at elements other than Bi by about a tenth.", "Spin–orbit coupling is left out, which can move the gradients at and beside Bi. In our tests it moved some heavy elements' by next to nothing, and Bi's in Bi₂Se₃ by over half.", "The remaining notes are on the crystal's structure and ground state.", "Without spin–orbit coupling, the gap in r²SCAN+rVV10 of a compound of Pb, Bi or Po can be far wider than the real one, as it is in PbTe and Bi₂Te₃.", "With spin–orbit coupling a gap in r²SCAN+rVV10 is usually too narrow, so it needn't be nearer the real one than the gap without."], "caution": "Some of these results are doubtful; see the notes after them.", "values": {"sites": {"K": {"Vzz_1e21_V_per_m2": -0.28, "asymmetry": 0.83, "isotope": "39K", "quadrupole_coupling_size_MHz": 0.404, "highest_NQR_line_MHz": 0.224}, "Bi": {"Vzz_1e21_V_per_m2": -8.74, "asymmetry": 0.7, "Vzz_axis": "at 28° to its shortest bond (to Se)", "isotope": "209Bi", "quadrupole_coupling_size_MHz": 89.1, "highest_NQR_line_MHz": 14.2}, "P1": {"Vzz_1e21_V_per_m2": -1.58, "asymmetry": 0.77}, "P2": {"Vzz_1e21_V_per_m2": -2.03, "asymmetry": 0.46}, "Se1": {"Vzz_1e21_V_per_m2": 47.8, "asymmetry": 0.21}, "Se2": {"Vzz_1e21_V_per_m2": 41.0, "asymmetry": 0.68}, "Se3": {"Vzz_1e21_V_per_m2": 39.0, "asymmetry": 0.76}, "Se4": {"Vzz_1e21_V_per_m2": 49.1, "asymmetry": 0.05}, "Se5": {"Vzz_1e21_V_per_m2": 40.1, "asymmetry": 0.24}, "Se6": {"Vzz_1e21_V_per_m2": 37.4, "asymmetry": 0.76}}}, "structure": {"cell": {"a": 6.931, "b": 7.632, "c": 10.211, "beta": 91.35}, "sites": [["K", "2a", 0.1958, 0, 0.4968], ["Bi", "2a", 0.2898, 0.763, 0.9788], ["P", "2a", 0.1898, 0.2887, 0.8215], ["P", "2a", 0.3017, 0.5095, 0.6975], ["Se", "2a", 0.0777, 0.6939, 0.2652], ["Se", "2a", 0.0853, 0.7149, 0.7261], ["Se", "2a", 0.1463, 0.41, 0.0177], ["Se", "2a", 0.3353, 0.4206, 0.5021], ["Se", "2a", 0.4268, 0.0945, 0.8228], ["Se", "2a", 0.4373, 0.1003, 0.1904]], "relaxed_in": "r²SCAN+rVV10", "starting_structure": "a measured one from the Crystallography Open Database"}, "ground_state": {"method": "r²SCAN+rVV10", "program": "dft", "energy_above_hull_meV_per_atom": 0, "magnetic_order": "none"}, "notes_on_the_results": {"notes": ["By Löwdin's projections, Bi's p orbital along the axis of Vzz holds 0.77 electrons, and the two across it 0.73 each on average. These counts move charge from anions to cations, so they compare only between sites with like neighbours, and to about 0.03 electron. In our tests an imbalance of under 0.2 electron followed the gradient poorly.", "Where the asymmetry is near 1, Vzz's sign and axis say little."]}, "run_times": {"this_property": ["r²SCAN+rVV10 single point with electric field gradients (20 atoms, 72 k-points, 800 eV cutoff): 56 s on 16 vCPUs (AMD EPYC).", "r²SCAN+rVV10 single point (20 atoms, 72 k-points): 43 s on 16 vCPUs (AMD EPYC).", "Together these used 26 vCPU-minutes."]}}